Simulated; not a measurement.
{"formula": "Mg3BiN", "space_group": "Pm-3m", "property": "point defect", "of": {"defect": "N vacancy"}, "method": {"name": "r²SCAN supercell at one k-point, searched from several starting structures in PBEsol, corrected for its size, and set against HSE06's band edges", "program": "VASP 6.6.1, with our DFT code for the band edges and the permittivity, and pydefect 0.10.1 for the correction", "known_error": "Seven anion vacancies' levels were 0.6 eV from measured ones on average; formation energies were 0.5 eV off for Schottky and Frenkel pairs, nearly all in halides, and a like calculation of neutral oxygen vacancies was 0.8 eV off."}, "notes": ["Charges from +3 to +1 were calculated, in a supercell of 50 atoms whose images lie 9.8 Å apart. There, at one mean-value k-point, away from Γ, VASP relaxed five defect structures with PBEsol, and then, with r²SCAN, the best at each charge that the defect held. A relaxation stops, often at its first step in the second functional, once it is predicted to gain under 4 meV more in the first or 8 meV in the second, and that gain is counted. One that runs out of steps may have up to 50 meV left. The size correction (after Kumagai and Oba) uses a static permittivity of 27.", "The remaining notes are on the crystal's structure and ground state.", "Without spin–orbit coupling, the gap in r²SCAN of a compound of Pb, Bi or Po can be far wider than the real one, as it is in PbTe and Bi₂Te₃.", "With spin–orbit coupling a gap in r²SCAN is usually too narrow, so it needn't be nearer the real one than the gap without."], "caution": "Some of these results are doubtful; see the notes after them.", "structure": {"cell": {"a": 4.396}, "sites": [["Mg", "3c", 0, 0.5, 0.5], ["Bi", "1a", 0, 0, 0], ["N", "1b", 0.5, 0.5, 0.5]], "relaxed_in": "r²SCAN", "starting_structure": "a calculated one from the Open Quantum Materials Database"}, "values": {"host_band_gap_eV": 1.26, "stable_charges": [2, 1, 0], "further_charges_may_be_stable": true, "transition_levels": [{"charges": "+2/+1", "above_valence_band_eV": 0.12, "below_conduction_band_eV": 1.14}, {"charges": "+1/0", "above_valence_band_eV": 1.26, "below_conduction_band_eV": 0.0, "kind": "shallow donor"}], "formation_energy_with_fermi_level_at_valence_band_top_eV": {"+3": 0.11, "+2": -0.8, "+1": -0.68, "0": 0.58}, "formation_energy_with_fermi_level_in_mid_gap_eV": -0.05, "growth_for_these_energies": {"favours_the_defect": "most", "chemical_potentials_from_elements_at_0_K_eV": {"N": -2.37}, "in_equilibrium_with": ["elemental Mg", "solid Mg₃Bi₂ from the Materials Project"]}, "opposite_growth": {"chemical_potentials_from_elements_at_0_K_eV": {"N": -1.43}, "in_equilibrium_with": ["elemental Bi", "solid Mg₃N₂ from the Materials Project"], "adds_to_formation_energy_eV": 0.93}, "unpaired_electrons": {"+2": 1, "+1": 0}}, "ground_state": {"method": "r²SCAN", "program": "our DFT code", "energy_above_hull_meV_per_atom": 0, "magnetic_order": "none"}, "notes_on_the_results": {"notes": ["Aligned by the mean electrostatic potential, HSE06's valence-band top lies 0.27 eV below r²SCAN's, and its conduction-band bottom 0.08 eV below r²SCAN's, whose gap is 1.07 eV with the supercell's settings. These values leave out spin–orbit coupling, which narrows the ground state's gap by 0.41 eV. Unless it is said below, a deep level stays put while those edges move, so its depth changes by that edge's shift.", "The level (+1/0) is shallow: no supercell had that charge, and a hydrogen-like model with a calculated band mass of 0.23 free-electron masses binds it by under 0.01 eV.", "At a charge of +2, with one unpaired electron and 56% of the atoms' spin on four Bi and two N, its 6 nearest Mg (at first 2.20 Å away) move about 0.2 Å outwards. At a charge of +1, its 6 nearest Mg (at first 2.20 Å away) move about 0.1 Å outwards.", "No run was made at a charge of 0, so a deeper state there isn't ruled out. No run was made at a negative charge, since the search stops where PBEsol shows no level of the defect's own for more electrons, so such a state isn't ruled out. That near the valence-band top, and at so high a charge, (+2/+1) may not lie in the gap at all, given the error of the correction for the cell's size.", "N₂ is taken as no richer than at 1000 K and 1 bar, and all else is at 0 K. With the Fermi level less than 0.68 eV above the valence-band top its energy is below zero, so it would form until it had pushed the Fermi level back.", "At a charge of +3, where it isn't stable, the last carriers may be the band's own, which only so small a cell holds near the defect. The level (+2/+1) lies inside r²SCAN's own valence band, and would leave the gap if it moved with that edge to HSE06's."]}, "run_times": {"this_property": ["Our DFT code, r²SCAN single point (5 atoms, 108 k-points): 5 s on 4 vCPUs (AMD EPYC).", "Our DFT code, HSE06 single point with band energies (5 atoms, 256 k-points, bands at 3 k-points): 24 s on 16 vCPUs (Intel Xeon).", "Our DFT code, r²SCAN single point with band energies (5 atoms, 256 k-points, bands at 4 k-points): 8 s on 4 vCPUs (Intel Xeon).", "Our DFT code, r²SCAN DFPT Γ-point phonons, permittivity and Born charges with their ground state (5 atoms, 256 k-points, 2,048-point k-mesh for the density and further k-points of its own for the field's response): 2.0 min on 4 vCPUs (Intel Xeon).", "pydefect, finite-size charge corrections, 8 runs: 2 to 3 s each on 4 vCPUs (AMD EPYC), summing to 17 s.", "Its runs, timed or not, include those on the perfect crystal, and any on an element, but not those behind its hull of competing phases."]}}